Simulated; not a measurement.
{"formula": "P3N5", "space_group": "C2/c", "property": "point defect", "of": {"defect": "C on N's site", "site": ["N", "8f", 0.1448, 0.3554, 0.9001]}, "method": {"name": "r²SCAN supercell at one k-point, searched from several starting structures in PBEsol, corrected for its size, and set against HSE06's band edges", "program": "VASP 6.6.1, with our DFT code for the band edges and the permittivity, and pydefect 0.10.1 for the correction", "known_error": "Twenty-four acceptors' levels were 0.26 eV from measured ones on average, and mostly too deep; formation energies were 0.5 eV off for Schottky and Frenkel pairs, nearly all in halides, and a like calculation of neutral oxygen vacancies was 0.8 eV off."}, "notes": ["Charges from +1 to −1 were calculated, in a supercell of 80 atoms whose images lie 9.7 Å apart. There, at one mean-value k-point, away from Γ, VASP relaxed eight defect structures with PBEsol, and then, with r²SCAN, the best at each charge that the defect held. A relaxation stops, often at its first step in the second functional, once it is predicted to gain under 4 meV more in the first or 8 meV in the second, and that gain is counted. One that runs out of steps may have up to 50 meV left. The size correction (after Kumagai and Oba) uses a static permittivity of 7.7 to 8.7 by axis. Of three sites it is on the one that is lowest at a charge of −1, by 1.16 and 1.29 eV in PBEsol. Its other charges were started only there, and on another site its levels may differ. Of the five sites that N has, only three were calculated.", "The remaining notes are on the crystal's structure and ground state.", "A measured crystal that otherwise matches it is reported with a distortion to a lower symmetry, which the calculated one lacks.", "The gap in r²SCAN is typically 20 to 30% too narrow, by our tests."], "caution": "Some of these results are doubtful; see the notes after them.", "structure": {"cell": {"a": 8.132, "b": 5.862, "c": 9.183, "beta": 115.73}, "sites": [["P", "4e", 0, 0.4825, 0.25], ["P", "8f", 0.134, 0.2041, 0.0551], ["N", "4a", 0, 0, 0], ["N", "8f", 0.1315, 0.3612, 0.1914], ["N", "8f", 0.1448, 0.3554, 0.9001]], "relaxed_in": "r²SCAN", "starting_structure": "a measured one from the Crystallography Open Database"}, "values": {"host_band_gap_eV": 5.06, "stable_charges": [1, 0, -1], "transition_levels": [{"charges": "+1/0", "above_valence_band_eV": 0.19, "below_conduction_band_eV": 4.86}, {"charges": "0/-1", "above_valence_band_eV": 1.62, "below_conduction_band_eV": 3.44}], "formation_energy_with_fermi_level_at_valence_band_top_eV": {"+1": 1.82, "0": 2.01, "-1": 3.63}, "formation_energy_with_fermi_level_in_mid_gap_eV": 1.1, "growth_for_these_energies": {"chemical_potentials_from_elements_at_0_K_eV": {"C": 0.0, "N": -0.68}, "in_equilibrium_with": ["elemental C", "elemental P"]}, "unpaired_electrons": {"+1": 0, "0": 1, "-1": 0}, "capture_of_a_carrier": {"charge_before": 0, "captures": "electron", "zero_phonon_line_eV": 3.44, "relaxation_energy_eV": 0.84, "mean_phonon_energy_meV": 111, "huang_rhys_factor": 7.6, "classical_barrier_to_nonradiative_capture_eV": 2.0, "emission_peak_if_radiative_eV": 2.59, "emission_width_at_300_K_eV": 0.73}}, "ground_state": {"method": "r²SCAN", "program": "our DFT code", "energy_above_hull_meV_per_atom": 0, "magnetic_order": "none"}, "notes_on_the_results": {"notes": ["Aligned by the mean electrostatic potential, HSE06's valence-band top lies 0.64 eV below r²SCAN's, and its conduction-band bottom 0.27 eV above r²SCAN's, whose gap is 4.14 eV with the supercell's settings. Unless it is said below, a deep level stays put while those edges move, so its depth changes by that edge's shift.", "At a charge of −1, it has 3 P at 1.68 to 1.72 Å, where N had 3 P at 1.67 to 1.71 Å. At a charge of 0, with one unpaired electron and 56% of the atoms' spin on one C, it has 3 P at 1.74 to 1.77 Å, where N had 3 P at 1.67 to 1.71 Å. At a charge of +1, it has 3 P at 1.73 to 1.76 Å, where N had 3 P at 1.67 to 1.71 Å.", "By these energies the crystal can't form from N₂ at 1000 K and 1 bar (−1.03 eV for N), so the growth that needs the least of that gas is taken, whether or not it is the best.", "At a charge of 0 the defect can capture an electron from the conduction-band bottom, which frees 3.44 eV. The atoms then move, by 1.2 amu^½ Å in mass-weighted distance, and give 0.84 eV to phonons, so the emission peaks at 2.59 eV. Of that relaxation, 0.28 eV is the correction for the cell's size, mostly for the ions' polarisation beyond it. The motion and its forces are only those within the cell. By the forces that set off that motion, the phonons' mean energy is 111 meV, and so the Huang–Rhys factor is 7.6. That makes the band 0.72 eV wide at half its height in the cold, and 0.73 eV at 300 K. The two states' parabolas cross 2.0 eV up, which is the classical barrier to capture without light. Any error in HSE06's gap passes into these energies. Stiff modes rule the phonons' mean energy, so the Huang–Rhys factor is a lower bound. The electron is taken from its band's edge, though by this method it first traps itself in this crystal, by 0.84 eV, which would lower the zero-phonon line by as much. In our tests in GaN, this method's emission peaks were 0.15 to 0.9 eV too low.", "With the Fermi level less than 1.42 eV below the conduction-band bottom its energy is below zero, so it would form until it had pushed the Fermi level back.", "The level (+1/0) lies inside r²SCAN's own valence band, and would leave the gap if it moved with that edge to HSE06's. Only the nearest neighbours are listed, so longer bonds may be left out. HSE06 often makes so wide a gap too narrow, by a few tenths of an eV or, in the widest, by over 2 eV, so levels may lie further from one edge or both than is given, and one just inside the true gap may be missed. The edges' error also passes into the formation energies of charged states, and of those with a shallow or localised carrier.", "The remaining notes are on the crystal's structure and ground state.", "The crystal's relaxation began in space group Cc with 16 atoms in the primitive cell, and ended within 0.03 Å of the higher symmetry of space group C2/c."]}, "run_times": {"this_property": ["Our DFT code, r²SCAN single point (16 atoms, 50 k-points): 17 s on 4 vCPUs (Intel Xeon).", "Our DFT code, r²SCAN single point (16 atoms, 192 k-points): 9 s on 16 vCPUs (AMD EPYC).", "Our DFT code, HSE06 single point with band energies (16 atoms, 30 k-points, bands at 2 k-points): 54 s on 16 vCPUs (AMD EPYC).", "Our DFT code, r²SCAN single point with band energies (16 atoms, 120 k-points, bands at 4 k-points): 15 s on 4 vCPUs (AMD EPYC).", "Our DFT code, r²SCAN DFPT Γ-point phonons, permittivity and Born charges with their ground state (16 atoms, 50 k-points, further k-points of its own for the field's response): 37 s on 16 vCPUs (AMD EPYC).", "pydefect, finite-size charge corrections, 10 runs: 2 to 4 s each on 4 vCPUs (AMD EPYC), summing to 28 s.", "Its runs, timed or not, include those on the perfect crystal, and any on an element, but not those behind its hull of competing phases."]}}